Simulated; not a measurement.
{"formula": "Hf4TiRh3", "space_group": "Pmmm", "property": "electric field gradients and quadrupole couplings", "method": {"name": "r²SCAN", "program": "dft", "known_error": "In our tests on 74 crystals, none a known magnet or with a U, 83 quadrupole couplings lay typically 10% from the measured ones, but small ones can be far off, and in four salts with nearly degenerate d orbitals Fe's Mössbauer splittings were mostly 1.6 to 3 times too large."}, "notes": ["The gradients are for atoms at rest. Vzz is the tensor's principal value of largest size. A coupling is the size of eQVzz/h, for the isotope's tabulated quadrupole moment Q (Stone, IAEA, INDC(NDS)-0833, 2021). A site's number counts its element's sites in the structure's order.", "Spin–orbit coupling is left out, which can move the gradients at and beside Hf. In our tests it moved some heavy elements' by next to nothing, and Bi's in Bi₂Se₃ by over half.", "The gradients are those of the magnetic state, whose order, uneven filling of the orbitals or slight distortion can give a site a gradient or an asymmetry that the structure's symmetry forbids. Where it makes a site's atoms differ, the largest is given. An NQR line leaves out the hyperfine field of that order, which would split it.", "The remaining notes are on the crystal's structure and ground state.", "r²SCAN can give a metal moments that are too large, or that the real one lacks, and can choose the wrong order."], "caution": "Some of these results are doubtful; see the notes after them.", "structure": {"cell": {"a": 3.408, "b": 4.541, "c": 9.155}, "sites": [["Hf", "1a", 0, 0, 0], ["Hf", "1c", 0, 0, 0.5], ["Hf", "2r", 0, 0.5, 0.2585], ["Ti", "1f", 0.5, 0.5, 0], ["Rh", "1h", 0.5, 0.5, 0.5], ["Rh", "2s", 0.5, 0, 0.2562]], "relaxed_in": "r²SCAN", "starting_structure": "a calculated one from the Alexandria database"}, "values": {"sites": {"Hf1": {"Vzz_1e21_V_per_m2": -9.98, "asymmetry": 0.46, "isotope": "177Hf", "quadrupole_coupling_size_MHz": 813, "highest_NQR_line_MHz": 170}, "Hf2": {"Vzz_1e21_V_per_m2": -6.5, "asymmetry": 0.16, "isotope": "177Hf", "quadrupole_coupling_size_MHz": 530, "highest_NQR_line_MHz": 113}, "Hf3": {"Vzz_1e21_V_per_m2": 3.22, "asymmetry": 0.25, "isotope": "177Hf", "quadrupole_coupling_size_MHz": 263, "highest_NQR_line_MHz": 55.9}, "Ti": {"Vzz_1e21_V_per_m2": -3.7, "asymmetry": 0.18, "Vzz_axis": "along a", "isotope": "49Ti", "quadrupole_coupling_size_MHz": 22.1, "highest_NQR_line_MHz": 4.71}, "Rh1": {"Vzz_1e21_V_per_m2": -2.03, "asymmetry": 0.92}, "Rh2": {"Vzz_1e21_V_per_m2": 3.6, "asymmetry": 0.08}}}, "ground_state": {"method": "r²SCAN", "program": "dft", "energy_above_hull_meV_per_atom": 49, "magnetic_order": "antiferromagnetic"}, "notes_on_the_results": {"notes": ["At Hf1, Hf2, Hf3, Rh1 and Rh2, a coarser mesh of k-points may change the gradient by up to a quarter, or by 0.04 × 10²¹ V/m² where it is small.", "Where the asymmetry is near 1, Vzz's sign and axis say little."]}, "run_times": {"this_property": ["r²SCAN single point with electric field gradients, 2 runs (16 atoms, spin-polarised): 50 s (320 k-points) and 67 s (672 k-points) on 16 vCPUs (AMD EPYC)."]}}